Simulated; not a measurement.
{"formula": "In2Mo3O12", "space_group": "Pbcn", "property": "electronic permittivity and Born charges", "method": {"name": "HSE06 perturbation theory, with the ions held, on the structure from r²SCAN", "program": "dft", "known_error": "In our tests of HSE06 on 19 crystals without moments, the electronic permittivity was typically 2% from the measured one, and at worst 35% too low."}, "notes": ["The indices and the reflectance, at normal incidence, hold well below the gap and above the vibrations, and the polarisability is by Clausius and Mossotti's relation. A single permittivity is a mean over directions, and the single index and the reflectance follow from the mean electronic permittivity. The principal indices are listed lowest first, and the birefringence is their spread.", "Tensors have x along a and y in the plane of a and b, and a Born tensor is that of the atom at its site's listed position, with a row for each direction of the field. An element's sites are numbered in the structure's order.", "The structure's stability wasn't tested in HSE06.", "The remaining notes are on the crystal's structure and ground state.", "In a wide-gap oxide of Ti, V, Nb, Ta, Mo or W, the gap in r²SCAN is typically 0 to 15% below the measured edge of absorption, by our tests."], "values": {"electronic_permittivity": 2.87, "refractive_index": 1.69, "principal_refractive_indices": [1.677, 1.699, 1.703], "birefringence": 0.025, "reflectance_below_the_gap": 0.066, "electronic_polarisability_Å3_per_formula_unit": 28.9, "electronic_permittivity_tensor": [[2.81, 0, 0], [0, 2.9, 0], [0, 0, 2.89]], "born_charges_e": [{"site": "In", "mean": 4.49, "tensor": [[4.35, 0.04, -0.51], [-0.1, 4.59, -0.19], [-0.18, 0.55, 4.53]]}, {"site": "Mo1", "mean": 4.02, "tensor": [[3.46, 0, 0.25], [0, 4.34, 0], [-0.03, 0, 4.27]]}, {"site": "Mo2", "mean": 4.12, "tensor": [[4.22, -0.18, 0.72], [0.02, 4.08, 0.23], [0.03, 0.44, 4.05]]}, {"site": "O1", "mean": -1.69, "tensor": [[-3.0, -0.99, 0.5], [-1.05, -1.23, 0.17], [0.37, 0.17, -0.84]]}, {"site": "O2", "mean": -1.82, "tensor": [[-1.22, -0.67, -0.8], [-0.8, -1.83, -1.38], [-0.96, -1.37, -2.4]]}, {"site": "O3", "mean": -1.68, "tensor": [[-1.56, -0.91, 0.67], [-1.08, -2.02, 0.88], [0.82, 0.91, -1.47]]}, {"site": "O4", "mean": -1.81, "tensor": [[-0.77, -0.29, 0.16], [-0.18, -3.64, 0.88], [0.08, 0.87, -1.01]]}, {"site": "O5", "mean": -1.73, "tensor": [[-0.82, -0.12, -0.02], [0.02, -0.95, -0.72], [0.21, -0.83, -3.42]]}, {"site": "O6", "mean": -1.9, "tensor": [[-2.93, 1.12, -1.46], [0.9, -1.19, 0.55], [-1.21, 0.66, -1.57]]}]}, "structure": {"cell": {"a": 13.344, "b": 9.674, "c": 9.767}, "sites": [["In", "8d", 0.1193, 0.2492, 0.0373], ["Mo", "4c", 0, 0.9751, 0.25], ["Mo", "8d", 0.1456, 0.3998, 0.3789], ["O", "8d", 0.028, 0.3271, 0.4162], ["O", "8d", 0.0564, 0.1285, 0.8763], ["O", "8d", 0.0926, 0.0811, 0.1754], ["O", "8d", 0.141, 0.4198, 0.9033], ["O", "8d", 0.1755, 0.3666, 0.206], ["O", "8d", 0.2363, 0.3264, 0.4879]], "relaxed_in": "r²SCAN", "starting_structure": "a calculated one from the Materials Cloud three-dimensional crystals database, as copied in the data set Massive Atomic Diversity"}, "ground_state": {"method": "r²SCAN", "program": "dft", "energy_above_hull_meV_per_atom": 0, "magnetic_order": "none"}, "run_times": {"this_property": ["HSE06 single point (68 atoms, 4 k-points): 81 s on 16 vCPUs (AMD EPYC).", "HSE06 DFPT permittivity and Born charges with their ground state (68 atoms, 4 k-points, further k-points of its own for the field's response): 5.1 min on 32 vCPUs (AMD EPYC).", "Together these used 3.1 vCPU-hours."]}}